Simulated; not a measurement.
{"formula": "Tl3RhO6", "space_group": "R-3", "property": "electric field gradients and quadrupole couplings", "method": {"name": "r²SCAN", "program": "dft", "known_error": "In our tests on 74 crystals, 83 quadrupole couplings of various elements lay typically 10% from the measured ones, and within 25% four times in five, though small ones can be far off."}, "notes": ["The gradients are for atoms at rest. Vzz is the tensor's principal value of largest size. A coupling is the size of eQVzz/h, for the isotope's tabulated quadrupole moment Q (Stone, IAEA, INDC(NDS)-0833, 2021). A site's number counts its element's sites in the structure's order.", "Spin–orbit coupling is left out, which can move the gradients at and beside Tl. In our tests it moved some heavy elements' by next to nothing, and Bi's in Bi₂Se₃ by over half.", "We haven't compared a gradient at Tl with measurement, so the known error doesn't cover it."], "caution": "Some of these results are doubtful; see the notes after them.", "values": {"sites": {"Tl": {"Vzz_1e21_V_per_m2": -14.7, "asymmetry": 0.54}, "Rh1": {"Vzz_1e21_V_per_m2": 3.21, "asymmetry": 0.0}, "Rh2": {"Vzz_1e21_V_per_m2": -1.91, "asymmetry": 0.0}, "O1": {"Vzz_1e21_V_per_m2": 3.94, "asymmetry": 0.47, "Vzz_axis": "towards a neighbouring Rh", "isotope": "17O", "quadrupole_coupling_size_MHz": 2.44, "highest_NQR_line_MHz": 0.704}, "O2": {"Vzz_1e21_V_per_m2": -4.54, "asymmetry": 0.87, "Vzz_axis": "at 84° to its shortest bond (to Rh)", "isotope": "17O", "quadrupole_coupling_size_MHz": 2.81, "highest_NQR_line_MHz": 0.758}}}, "structure": {"cell": {"a": 9.273, "c": 11.202}, "sites": [["Tl", "18f", 0.041, 0.263, 0.2111], ["Rh", "3a", 0, 0, 0], ["Rh", "3b", 0, 0, 0.5], ["O", "18f", 0.0307, 0.2017, 0.4094], ["O", "18f", 0.0339, 0.1822, 0.8874]], "relaxed_in": "r²SCAN", "starting_structure": "a calculated one from the Alexandria database"}, "ground_state": {"method": "r²SCAN", "program": "dft", "energy_above_hull_meV_per_atom": 0, "magnetic_order": "none"}, "notes_on_the_results": {"notes": ["By Löwdin's projections, O1's p orbital along the axis of Vzz holds 1.56 electrons, and the two across it 1.66 each on average; O2's p orbital along the axis of Vzz holds 1.71 electrons, and the two across it 1.59 each on average. These counts move charge from anions to cations, so they compare only between sites with like neighbours, and to about 0.03 electron. In our tests an imbalance of under 0.2 electron followed the gradient poorly.", "At Tl, Rh1 and Rh2, a coarser mesh of k-points may change the gradient by up to a quarter, or by 0.04 × 10²¹ V/m² where it is small.", "Where the asymmetry is near 1, Vzz's sign and axis say little.", "The remaining notes are on the crystal's structure and ground state.", "The ground state's bands, in r²SCAN, touch or overlap only slightly, and that functional can close a real gap."]}, "run_times": {"this_property": ["r²SCAN single point with electric field gradients, 2 runs (20 atoms): 9 s (324 k-points) and 10 s (686 k-points) on 16 vCPUs (AMD EPYC).", "r²SCAN single point (20 atoms, 324 k-points): 12 s on 16 vCPUs (AMD EPYC).", "Together these used 8.3 vCPU-minutes."]}}